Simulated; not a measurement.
{"formula": "K2NaInI4", "space_group": "P2/m", "property": "band gap", "method": {"name": "HSE06, without phonons or spin–orbit coupling, but for the values that name the coupling", "program": "dft", "known_error": "In our tests on 31 oxides and halides of Zn, Cd, Ga, In, Ge, Sn or Sb, HSE06's gap was nearly always narrower than the measured one, by 0.55 eV on average."}, "notes": ["The change that spin–orbit coupling makes to the gap is from HSE06 made self-consistent with it.", "Coordinates of k are in the reciprocal axes of the conventional cell."], "structure": {"cell": {"a": 8.355, "b": 4.825, "c": 8.46, "beta": 109.22}, "sites": [["K", "1a", 0, 0, 0], ["K", "1f", 0, 0.5, 0.5], ["Na", "1e", 0.5, 0.5, 0], ["In", "1g", 0.5, 0, 0.5], ["I", "2m", 0.2668, 0, 0.7666], ["I", "2n", 0.2596, 0.5, 0.2406]], "relaxed_in": "r²SCAN+rVV10", "starting_structure": "a calculated one from the Alexandria database"}, "values": {"band_gap_eV": 3.41, "gap_type": "indirect", "valence_top_at": "zone-boundary point k = (0, 0, 0.5)", "conduction_bottom_at": "zone-boundary point k = (0.5, 0, 0)", "least_direct_gap_eV": 3.52, "least_direct_gap_at": "zone-boundary point k = (0, 0, 0.5)", "band_gap_with_spin_orbit_eV": 3.32, "least_direct_gap_with_spin_orbit_eV": 3.44}, "ground_state": {"method": "r²SCAN+rVV10", "program": "dft", "energy_above_hull_meV_per_atom": 34, "band_gap_eV": 3.01, "band_gap_with_spin_orbit_eV": 2.93, "magnetic_order": "none"}, "run_times": {"this_property": ["HSE06 single point with band energies, 2 runs (8 atoms, bands at 2 k-points): 13 s (12 k-points) and 20 s (16 k-points) on 16 vCPUs (Intel Xeon).", "HSE06+SOC single point with band energies (8 atoms, 12 k-points, bands at 2 k-points): 80 s on 16 vCPUs (Intel Xeon).", "Together these used 30 vCPU-minutes."]}}